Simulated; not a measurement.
{"formula": "In8Sn", "space_group": "I4/mmm", "property": "Bader charges", "method": {"name": "r²SCAN, with Bader's analysis of the density", "program": "our DFT code", "known_error": "In our tests on over 100 crystals, our DFT code's and VASP's mean charges of an element differed by 0.01 e in the median, and by about 0.3 e at most, in perchlorates, where our DFT code's match a calculation with all the electrons."}, "notes": ["A Bader charge is not an oxidation state: in a salt it's usually smaller, and in an alloy it also counts how the atoms share the space.", "Our own script averages the atoms' charges, and gives any maximum of the density on a bond between two like atoms of a non-metal or metalloid to those atoms.", "Electrons between the atoms, as in an electride, count as an atom's unless the density has a maximum there.", "The values leave out spin–orbit coupling.", "The remaining notes are on the crystal's structure and ground state.", "r²SCAN puts grey tin, the reference for Sn, about 0.1 eV per atom too far below white tin, the metal (against the real difference in Mehl et al., arXiv:2010.07168). So a metal's formation energy can be about 0.1 eV too high for each Sn atom, as our fit to measured intermetallics also finds, with a wide scatter. That changes its energy above the hull only where elemental Sn is a competing phase."], "structure": {"cell": {"a": 9.531, "c": 5.231}, "sites": [["In", "8h", 0.3337, 0.3337, 0], ["In", "8i", 0.3329, 0, 0], ["Sn", "2a", 0, 0, 0]], "relaxed_in": "r²SCAN", "starting_structure": "a calculated one from the Alexandria database"}, "values": {"mean_charges_e": {"In": 0.02, "Sn": -0.18}, "mean_basin_volumes_Å3": {"In": 26.1, "Sn": 28.7}}, "ground_state": {"method": "r²SCAN", "program": "our DFT code", "energy_above_hull_meV_per_atom": 37, "magnetic_order": "none"}, "run_times": {"this_property": ["Our DFT code, r²SCAN single point with Bader charges (9 atoms, 360 k-points): 23 s on 4 vCPUs (AMD EPYC)."]}}